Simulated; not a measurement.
{"formula": "C19H12CoN4O4", "space_group": "Cc", "property": "electric field gradients and quadrupole couplings", "method": {"name": "r²SCAN+rVV10", "program": "dft", "known_error": "In our tests on 74 crystals, none a known magnet or with a U, 83 quadrupole couplings lay typically 10% from the measured ones, but small ones can be far off, and in four salts with nearly degenerate d orbitals Fe's Mössbauer splittings were mostly 1.6 to 3 times too large."}, "notes": ["The gradients are for atoms at rest. Vzz is the tensor's principal value of largest size. A coupling is the size of eQVzz/h, for the isotope's tabulated quadrupole moment Q (Stone, IAEA, INDC(NDS)-0833, 2021). A site's number counts its element's sites in the structure's order.", "The gradients are those of the magnetic state, whose order, uneven filling of the orbitals or slight distortion can give a site a gradient or an asymmetry that the structure's symmetry forbids. Where it makes a site's atoms differ, the largest is given. An NQR line leaves out the hyperfine field of that order, which would split it.", "Our tests had no ²H, and no ¹⁴N in a molecule. Where water or a CH₃, NH₃ or NH₄ group turns, a measured coupling is an average, and can be far smaller.", "The remaining notes are on the crystal's structure and ground state.", "Without a U, the gap in r²SCAN+rVV10 of a compound with moments on an open d shell can be several times too narrow.", "r²SCAN+rVV10 can choose the wrong magnetic order, or give one to a crystal that really has none."], "caution": "Some of these results are doubtful; see the notes after them.", "structure": {"cell": {"a": 9.929, "b": 23.45, "c": 7.774, "beta": 118.75}, "sites": [["Co", "4a", 0.0019, 0.1116, -0.008], ["C", "4a", 0.0083, 0.4353, 0.5863], ["C", "4a", 0.0154, 0.2925, 0.0529], ["C", "4a", 0.0218, 0.2336, 0.0794], ["C", "4a", 0.0814, 0.4489, 0.1506], ["C", "4a", 0.0827, 0.2072, 0.273], ["C", "4a", 0.1326, 0.1218, 0.4396], ["C", "4a", 0.1306, 0.2382, 0.4455], ["C", "4a", 0.1478, 0.4547, 0.6056], ["C", "4a", 0.185, 0.487, 0.1396], ["C", "4a", 0.1817, 0.1493, 0.6182], ["C", "4a", 0.182, 0.2085, 0.62], ["C", "4a", 0.2488, 0.4156, 0.5735], ["C", "4a", 0.2546, 0.0459, 0.0764], ["C", "4a", 0.3314, 0.4674, 0.1633], ["C", "4a", 0.4063, 0.0268, 0.0993], ["C", "4a", 0.3988, 0.2237, 0.2075], ["C", "4a", 0.4098, 0.2818, 0.2444], ["C", "4a", 0.4442, 0.0313, 0.6314], ["C", "4a", 0.453, 0.1859, 0.3645], ["O", "4a", 0.1671, 0.0093, 0.0869], ["O", "4a", 0.2209, 0.0988, 0.0455], ["O", "4a", 0.2153, 0.3644, 0.5283], ["O", "4a", 0.3825, 0.4167, 0.2115], ["N", "4a", 0.0866, 0.1499, 0.2717], ["N", "4a", 0.377, 0.4375, 0.5817], ["N", "4a", 0.4136, 0.4935, 0.6308], ["N", "4a", 0.4705, 0.3029, 0.4266], ["H", "4a", 0.0591, 0.3202, 0.1797], ["H", "4a", 0.1136, 0.4045, 0.1801], ["H", "4a", 0.1292, 0.0756, 0.4308], ["H", "4a", 0.1303, 0.2843, 0.4468], ["H", "4a", 0.2161, 0.1247, 0.7509], ["H", "4a", 0.2196, 0.2322, 0.7552], ["H", "4a", 0.3479, 0.2078, 0.0586], ["H", "4a", 0.3649, 0.0601, 0.6444], ["H", "4a", 0.3696, 0.3132, 0.1276], ["H", "4a", 0.4442, 0.1403, 0.3383], ["H", "4a", 0.4808, 0.1096, 0.0574], ["H", "4a", 0.5166, 0.4963, 0.1378]], "relaxed_in": "r²SCAN+rVV10", "starting_structure": "a measured one from the Crystallography Open Database"}, "values": {"sites": {"Co": {"Vzz_1e21_V_per_m2": -6.8, "asymmetry": 0.75, "Vzz_axis": "at 20° to its shortest bond (to O)", "isotope": "59Co", "quadrupole_coupling_size_MHz": 69.0, "highest_NQR_line_MHz": 13.9}, "C1": {"Vzz_1e21_V_per_m2": 3.42, "asymmetry": 0.07}, "C2": {"Vzz_1e21_V_per_m2": 2.98, "asymmetry": 0.15}, "C3": {"Vzz_1e21_V_per_m2": 2.53, "asymmetry": 0.9}, "C4": {"Vzz_1e21_V_per_m2": 3.23, "asymmetry": 0.14}, "C5": {"Vzz_1e21_V_per_m2": 2.34, "asymmetry": 0.82}, "C6": {"Vzz_1e21_V_per_m2": 3.22, "asymmetry": 0.8}, "C7": {"Vzz_1e21_V_per_m2": 3.38, "asymmetry": 0.27}, "C8": {"Vzz_1e21_V_per_m2": 2.66, "asymmetry": 0.17}, "C9": {"Vzz_1e21_V_per_m2": 2.57, "asymmetry": 0.4}, "C10": {"Vzz_1e21_V_per_m2": 3.23, "asymmetry": 0.04}, "C11": {"Vzz_1e21_V_per_m2": 3.64, "asymmetry": 0.15}, "C12": {"Vzz_1e21_V_per_m2": 2.56, "asymmetry": 0.44}, "C13": {"Vzz_1e21_V_per_m2": 3.58, "asymmetry": 0.35}, "C14": {"Vzz_1e21_V_per_m2": 2.22, "asymmetry": 0.98}, "C15": {"Vzz_1e21_V_per_m2": 2.77, "asymmetry": 0.39}, "C16": {"Vzz_1e21_V_per_m2": 2.89, "asymmetry": 0.1}, "C17": {"Vzz_1e21_V_per_m2": 3.05, "asymmetry": 0.85}, "C18": {"Vzz_1e21_V_per_m2": 3.47, "asymmetry": 0.12}, "C19": {"Vzz_1e21_V_per_m2": 4.0, "asymmetry": 0.03}, "O1": {"Vzz_1e21_V_per_m2": -13.1, "asymmetry": 0.47, "isotope": "17O", "quadrupole_coupling_size_MHz": 8.09, "highest_NQR_line_MHz": 2.33}, "O2": {"Vzz_1e21_V_per_m2": 9.78, "asymmetry": 0.97, "isotope": "17O", "quadrupole_coupling_size_MHz": 6.05, "highest_NQR_line_MHz": 1.61}, "O3": {"Vzz_1e21_V_per_m2": -12.9, "asymmetry": 0.7, "isotope": "17O", "quadrupole_coupling_size_MHz": 7.96, "highest_NQR_line_MHz": 2.21}, "O4": {"Vzz_1e21_V_per_m2": -13.1, "asymmetry": 1.0, "isotope": "17O", "quadrupole_coupling_size_MHz": 8.14, "highest_NQR_line_MHz": 2.15}, "N1": {"Vzz_1e21_V_per_m2": -7.39, "asymmetry": 0.2, "isotope": "14N", "quadrupole_coupling_size_MHz": 3.65, "highest_NQR_line_MHz": 2.92}, "N2": {"Vzz_1e21_V_per_m2": 9.38, "asymmetry": 0.09, "isotope": "14N", "quadrupole_coupling_size_MHz": 4.64, "highest_NQR_line_MHz": 3.58}, "N3": {"Vzz_1e21_V_per_m2": 6.47, "asymmetry": 0.86, "isotope": "14N", "quadrupole_coupling_size_MHz": 3.2, "highest_NQR_line_MHz": 3.09}, "N4": {"Vzz_1e21_V_per_m2": -6.62, "asymmetry": 0.08, "isotope": "14N", "quadrupole_coupling_size_MHz": 3.27, "highest_NQR_line_MHz": 2.52}, "H1": {"Vzz_1e21_V_per_m2": 2.78, "asymmetry": 0.08, "isotope": "2H", "quadrupole_coupling_size_MHz": 0.192, "highest_NQR_line_MHz": 0.148}, "H2": {"Vzz_1e21_V_per_m2": 2.9, "asymmetry": 0.05, "isotope": "2H", "quadrupole_coupling_size_MHz": 0.2, "highest_NQR_line_MHz": 0.153}, "H3": {"Vzz_1e21_V_per_m2": 2.7, "asymmetry": 0.06, "isotope": "2H", "quadrupole_coupling_size_MHz": 0.186, "highest_NQR_line_MHz": 0.143}, "H4": {"Vzz_1e21_V_per_m2": 2.66, "asymmetry": 0.08, "isotope": "2H", "quadrupole_coupling_size_MHz": 0.184, "highest_NQR_line_MHz": 0.142}, "H5": {"Vzz_1e21_V_per_m2": 2.76, "asymmetry": 0.06, "isotope": "2H", "quadrupole_coupling_size_MHz": 0.191, "highest_NQR_line_MHz": 0.146}, "H6": {"Vzz_1e21_V_per_m2": 2.9, "asymmetry": 0.05, "isotope": "2H", "quadrupole_coupling_size_MHz": 0.2, "highest_NQR_line_MHz": 0.153}, "H7": {"Vzz_1e21_V_per_m2": 2.93, "asymmetry": 0.06, "isotope": "2H", "quadrupole_coupling_size_MHz": 0.202, "highest_NQR_line_MHz": 0.155}, "H8": {"Vzz_1e21_V_per_m2": 2.93, "asymmetry": 0.03, "isotope": "2H", "quadrupole_coupling_size_MHz": 0.203, "highest_NQR_line_MHz": 0.154}, "H9": {"Vzz_1e21_V_per_m2": 2.76, "asymmetry": 0.07, "isotope": "2H", "quadrupole_coupling_size_MHz": 0.19, "highest_NQR_line_MHz": 0.146}, "H10": {"Vzz_1e21_V_per_m2": 2.84, "asymmetry": 0.04, "isotope": "2H", "quadrupole_coupling_size_MHz": 0.196, "highest_NQR_line_MHz": 0.149}, "H11": {"Vzz_1e21_V_per_m2": 2.88, "asymmetry": 0.01, "isotope": "2H", "quadrupole_coupling_size_MHz": 0.199, "highest_NQR_line_MHz": 0.15}, "H12": {"Vzz_1e21_V_per_m2": 2.85, "asymmetry": 0.17, "isotope": "2H", "quadrupole_coupling_size_MHz": 0.197, "highest_NQR_line_MHz": 0.156}}}, "ground_state": {"method": "r²SCAN+rVV10", "program": "dft", "energy_above_hull_meV_per_atom": 221, "magnetic_order": "ferromagnetic", "kind_of_order_is_decided_in_this_method": false}, "notes_on_the_results": {"notes": ["By Löwdin's projections, Co's d orbitals hold 7.26 electrons, and dxy + dx²−y² − (dxz + dyz)/2 − dz² is −0.19, with z along the axis of Vzz. These counts move charge from anions to cations, so they compare only between sites with like neighbours, and to about 0.03 electron. A positive imbalance makes Vzz more positive, but uneven p orbitals, which aren't counted, often outweigh it.", "Where the asymmetry is near 1, Vzz's sign and axis say little.", "The remaining notes are on the crystal's structure and ground state.", "The magnetic order is undecided, since the lowest states are too close to rank with confidence."]}, "run_times": {"this_property": ["r²SCAN+rVV10 single point with electric field gradients (80 atoms, 48 k-points, spin-polarised): 4.1 min on 16 vCPUs (AMD EPYC).", "r²SCAN+rVV10 single point (80 atoms, 48 k-points, spin-polarised): 5.2 min on 16 vCPUs (AMD EPYC).", "Together these used 2.5 vCPU-hours."]}}